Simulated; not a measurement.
{"formula": "W2MoTe4Se2", "space_group": "P3m1", "property": "Pockels effect", "method": {"name": "r²SCAN perturbation theory for χ⁽²⁾, the Raman tensors and the Born charges, and r²SCAN+rVV10 finite displacements for the vibrations at Γ, in a clamped cell at 0 K and at low optical frequency", "program": "The DFT code, with our own scripts for combining those by Veithen, Gonze and Ghosez's formula", "known_error": "The error of these figures isn't known, since our tests against measurement counted no such run."}, "notes": ["If spin–orbit coupling, which this response leaves out, makes the real gap narrower than r²SCAN's is without it, the electrons' response is probably larger, and if it closes or inverts the gap these values don't hold.", "The remaining notes are on the crystal's structure and ground state.", "The ground state's two gaps alone don't show whether spin–orbit coupling has inverted the bands.", "With spin–orbit coupling a gap in r²SCAN+rVV10 is usually too narrow, unless the bands are inverted, so it needn't be nearer the real one than the gap without."], "caution": "Some of these results are doubtful; see the notes after them.", "values": {"largest_r_pm_per_V": null, "largest_n3r_pm_per_V": null, "largest_n3r_over_the_permittivity_along_the_field_pm_per_V": null}, "structure": {"cell": {"a": 3.451, "c": 21.482}, "sites": [["W", "1a", 0, 0, 0], ["W", "1a", 0, 0, 0.3481], ["Mo", "1b", "1/3", "2/3", 0.6654], ["Te", "1a", 0, 0, 0.5803], ["Te", "1a", 0, 0, 0.7505], ["Te", "1b", "1/3", "2/3", 0.0854], ["Te", "1b", "1/3", "2/3", 0.9146], ["Se", "1b", "1/3", "2/3", 0.2729], ["Se", "1b", "1/3", "2/3", 0.4233]], "relaxed_in": "r²SCAN+rVV10", "starting_structure": "a calculated one from the Alexandria database"}, "ground_state": {"method": "r²SCAN+rVV10", "program": "dft", "energy_above_hull_meV_per_atom": 52, "magnetic_order": "none"}, "notes_on_the_results": {"notes": ["This run failed a check, so its figures are only in these notes, as calculated, and aren't given as values. In r²SCAN+rVV10 the least direct gap is only 0.48 eV, under our limit of 0.7 eV, below which a response of third order depends strongly on the gap, and may not be converged.", "The electrons' response keeps r²SCAN's own gap, which is about 1.0 eV on its k-mesh, though a mesh can miss the band edges. The cell is clamped, as above its acoustic resonances, so the part that a piezoelectric strain adds is left out.", "r in pm/V, with its electrons' and its ions' parts in brackets, and x along a and z along c: r₃₃ = +2.13 (+2.05, +0.08), r₂₂ = +0.48 (+0.45, +0.04), r₅₁ = −0.30 (−0.30, −0.01), r₁₃ = −0.12 (−0.11, 0.00), and symmetry gives the rest.", "The largest coefficient for any polarisation of the light and direction of the field is 2.13 pm/V, for light polarised along c and a field along c. The clamped permittivity along that field is 6.57.", "Of that coefficient, taken as positive, the electrons give +2.05 pm/V and the ions +0.08. The ions' largest parts come from the vibrations at 26 cm⁻¹ (+0.08 pm/V, with its kinetic energy 45% on W, 36% on Te and 17% on Se), 248 cm⁻¹ (+0.03 pm/V, with 98% on Se) and 250 cm⁻¹ (−0.02 pm/V, with 57% on W and 41% on Te).", "The electrons' refractive index n at low frequency is 4.102 for light polarised across c and 2.550 along it. A field E changes the refractive index n by −n³rE/2.", "The product n³r reaches 37.1 pm/V, for light polarised at θ = 82° from z and φ = 30° from x, and a field at θ = 82° from z and φ = 30° from x. There n is 4.038 and r is 0.56 pm/V, of which the electrons give +0.53 pm/V and the ions +0.04. The ions' largest parts come from the vibrations at 233 cm⁻¹ (+0.03 pm/V, with its kinetic energy 54% on Se and 46% on W) and 202 cm⁻¹ (+0.02 pm/V, with 58% on W and 42% on Te).", "The ratio of n³r to the clamped permittivity along the field reaches 5.37 pm/V, for about the same light and field as r.", "The remaining notes are on the crystal's structure and ground state.", "In a separate calculation of its elastic constants at 0 K, a strain lowered the structure's energy, so it came out mechanically unstable. These values are for it undistorted.", "In r²SCAN+rVV10, a gap as narrow as this crystal's is often half the real one, or less."]}, "run_times": {"this_property": ["r²SCAN DFPT Raman tensors and χ⁽²⁾ with their ground state (9 atoms, 98 k-points, 972-point k-mesh for the density and further k-points of its own for the field's response): 5.9 min on 16 vCPUs (AMD EPYC).", "r²SCAN+rVV10 finite-difference Γ-point phonons with their ground state (9 atoms, 225 k-points): 1.9 min on 16 vCPUs (AMD EPYC).", "r²SCAN DFPT permittivity and Born charges with their ground state (9 atoms, 225 k-points, further k-points of its own for the field's response): 67 s on 16 vCPUs (AMD EPYC).", "Together these used 2.4 vCPU-hours."]}}